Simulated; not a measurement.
{"formula": "SrCuP2O7", "space_group": "P2_1/c", "property": "lattice thermal conductivity", "of": {"temperature_K": 300}, "method": {"name": "the phonons' Boltzmann equation with three-phonon, four-phonon and isotope scattering but none by spins, and wave-like tunnelling between branches, on forces from r²SCAN", "program": "The DFT code, phono3py 4.13 and FourPhonon 1.3, with our own scripts for the force constants", "known_error": "In our test of r²SCAN near 300 K on 44 crystals that are bonded in three dimensions, it lay typically 13% above single crystals' measured values and 50% above polycrystals', and one in ten was off by a factor of 2. None of those was a metal or a magnet, or held hydrogen."}, "notes": ["The conductivity is a mean over directions, for the perfect lattice as it is at 0 K, whether or not that survives to this temperature.", "The force constants were fitted to the forces in 70 randomly displaced supercells, with Born charges found by perturbation theory with PBEsol+U, on the crystal as relaxed in that, with a U of 7 eV on Cu.", "The forces are those of the antiferromagnetic state that was calculated, at 0 K. Heat that the spins carry is left out, and so is their scattering of phonons. That scattering would lower the lattice's part, above all where the spins are disordered. In our test at 300 K, MnF₂, MnO and MnTe, and NiO and Fe₂O₃ with a U, came out at 0.7 to 1.4 times their measured conductivities, but Cr₂O₃ at 3.4 times.", "The strongest bonds set the cubic forces' share, which says little of a loosely held atom.", "The carriers' medians are weighted by the heat that each mode carries, and that of the free path needn't be the product of the other two. These medians follow whichever modes still carry the heat, so more scattering can raise them.", "Branches are counted from the lowest at each wavevector.", "The phonons' mesh has 105 wavevectors, and a listed mode's share of the heat is that of all its equivalent wavevectors together. The modes nearest Γ also stand for the longer waves that the mesh misses, so their shares, and those of the lowest frequencies, depend on the mesh.", "Tunnelling between branches is in the conductivity, and is left out of the shares of the heat and of the medians.", "The heat capacity and the diffusivity too are the vibrations' alone.", "Wavevectors q are in the reciprocal axes of the conventional cell.", "The remaining notes are on the crystal's structure and ground state.", "r²SCAN can choose the wrong magnetic order, or give one to a crystal that really has none."], "caution": "The crystal's structure or ground state is in some doubt; see the notes after the results.", "values": {"conductivity_W_per_m_K": 2.3, "conductivity_by_axis_W_per_m_K": {"a": 2.0, "b": 2.6, "c": 2.6}, "principal_conductivities_W_per_m_K": [1.6, 2.6, 2.7], "isotopically_pure_conductivity_W_per_m_K": 2.3, "conductivity_in_100_nm_grains_W_per_m_K": 1.9, "conductivity_by_axis_within_one_100_nm_grain_W_per_m_K": {"a": 1.6, "b": 2.1, "c": 2.1}, "frequency_below_which_heat_is_carried_in_100_nm_grains_cm-1": {"50%": 62, "90%": 181}, "percent_of_heat_by_the_lowest_three_branches_in_100_nm_grains": 53, "lattice_thermal_diffusivity_mm2_per_s": 1.0, "isochoric_heat_capacity_MJ_per_m3_K": 2.23, "heat_carriers": {"median_free_path_nm": 27, "median_speed_km_per_s": 3.0, "median_lifetime_ps": 6.1, "percent_of_heat_capacity_that_carries_half_the_heat": 0.52}, "frequency_below_which_heat_is_carried_cm-1": {"50%": 53, "90%": 160}, "percent_of_heat_by_frequency_cm-1": {"0 to 50": 47, "50 to 100": 34, "100 to 150": 8, "150 to 200": 4, "200 to 250": 1, "250 to 300": 1, "over 300": 4}, "percent_of_heat_by_branch": {"1": 20, "2": 22, "3": 18, "4": 7, "5": 10, "6": 2, "7 to 132": 20}, "modes_that_carry_the_most_heat": [{"branch": 3, "at": "q = (0, 1/5, 0)", "equivalent_wavevectors": 2, "frequency_cm-1": 50, "speed_km_per_s": 5.1, "lifetime_ps": 15, "percent_of_heat": 5.0}, {"branch": 3, "at": "q = (0, 0, 1/3)", "equivalent_wavevectors": 2, "frequency_cm-1": 48, "speed_km_per_s": 5.2, "lifetime_ps": 9.1, "percent_of_heat": 3.7}, {"branch": 2, "at": "q = (0, 1/5, 0)", "equivalent_wavevectors": 2, "frequency_cm-1": 32, "speed_km_per_s": 3.7, "lifetime_ps": 20, "percent_of_heat": 3.5}, {"branch": 5, "at": "q = (1/7, 1/5, −1/3)", "equivalent_wavevectors": 4, "frequency_cm-1": 80, "speed_km_per_s": 5.1, "lifetime_ps": 5.5, "percent_of_heat": 3.5}, {"branch": 1, "at": "q = (0, 0, 1/3)", "equivalent_wavevectors": 2, "frequency_cm-1": 27, "speed_km_per_s": 3.3, "lifetime_ps": 20, "percent_of_heat": 3.4}, {"branch": 5, "at": "q = (0, 1/5, 1/3)", "equivalent_wavevectors": 4, "frequency_cm-1": 68, "speed_km_per_s": 4.7, "lifetime_ps": 6.1, "percent_of_heat": 3.2}, {"branch": 2, "at": "q = (0, 0, 1/3)", "equivalent_wavevectors": 2, "frequency_cm-1": 30, "speed_km_per_s": 3.4, "lifetime_ps": 19, "percent_of_heat": 3.1}, {"branch": 4, "at": "q = (1/7, 0, −1/3)", "equivalent_wavevectors": 2, "frequency_cm-1": 62, "speed_km_per_s": 4.9, "lifetime_ps": 8.2, "percent_of_heat": 3.0}], "heat_capacity_weighted_anharmonic_linewidth_percent_of_frequency": 2.1, "cubic_forces_at_classical_thermal_displacements_percent_of_harmonic": 14, "four_phonon_percent_of_heat_carrying_phonons_scattering": 8, "tunnelling_percent_of_conductivity": 18}, "structure": {"cell": {"a": 5.417, "b": 8.116, "c": 13.504, "beta": 112.93}, "sites": [["Sr", "4e", 0.006, 0.1534, 0.218], ["Cu", "4e", 0.3241, 0.6451, 0.6137], ["P", "4e", 0.331, 0.1928, 0.0115], ["P", "4e", 0.404, 0.0377, 0.6597], ["O", "4e", 0.119, 0.1736, 0.9], ["O", "4e", 0.1757, 0.0606, 0.6957], ["O", "4e", 0.2747, 0.0939, 0.0978], ["O", "4e", 0.3165, 0.1166, 0.5424], ["O", "4e", 0.3381, 0.6253, 0.7663], ["O", "4e", 0.3793, 0.6628, 0.4778], ["O", "4e", 0.4784, 0.6401, 0.1504]], "relaxed_in": "r²SCAN", "starting_structure": "a measured one from the Crystallography Open Database"}, "ground_state": {"method": "r²SCAN", "program": "dft", "energy_above_hull_meV_per_atom": 0, "magnetic_order": "antiferromagnetic"}, "notes_on_the_results": {"notes": ["The direction of the lowest principal value lies 15° from the normal to b and c.", "The conductivity would be 7% higher without four-phonon scattering, and unchanged in the relaxation-time approximation.", "Our own correction for the longest sound waves, which phono3py's mesh samples poorly, gives 18% of the conductivity.", "The grains' walls are taken to scatter every phonon. The conductivity in grains includes 0.43 W/(m K) of tunnelling, which was calculated again with the walls' scattering added to the modes' widths. The values by axis within one grain include tunnelling.", "Tunnelling isn't calculated again for the mean values without four-phonon scattering and with one isotope of each element, but is held at 0.43 W/(m K).", "By the fitted force constants, the lowest optical mode at Γ is 66 cm⁻¹, moving the atoms mostly along b, with 62% of its kinetic energy on Sr, 19% on O and 10% on Cu; and the lowest mode of the waves that double the cell, at q = (0, 0, 1/2), is 40 cm⁻¹, moving the atoms mostly along b, with 34% of its kinetic energy on Sr, 32% on O, 17% on Cu and 17% on P. A mode can be low because its atoms are heavy, so these shares needn't show which atom is held most loosely.", "A separate calculation of its harmonic spectrum, by frozen waves, found no imaginary mode at its own wavevectors.", "The remaining notes are on the crystal's structure and ground state.", "Without a U, the gap in r²SCAN of a compound with moments on an open d shell can be several times too narrow."]}, "run_times": {"this_property": ["Drawing of randomly displaced supercells: 5 s on 4 vCPUs (AMD EPYC).", "r²SCAN single point, 74 runs (spin-polarised): from 36 s (132 atoms, 6 k-points) to 2.7 min (220 atoms, 6 k-points) on 16 vCPUs (AMD EPYC), summing to 96 min.", "PBEsol+U single point, 3 runs (44 atoms, spin-polarised): from 21 s (24 k-points) to 60 s (72 k-points) on 16 vCPUs (AMD EPYC), summing to 1.8 min.", "PBEsol+U search for the lowest filling of the orbitals (44 atoms, 6 k-points, spin-polarised, light settings): 47 s on 4 vCPUs (AMD EPYC).", "PBEsol+U relaxation (44 atoms, 24 k-points, spin-polarised, 7 steps): 44 s on 16 vCPUs (AMD EPYC).", "PBEsol+U single point with band energies, 2 runs (44 atoms, 72 k-points, spin-polarised): 63 s (bands at 30 k-points) and 88 s (bands at 72 k-points) on 16 vCPUs (AMD EPYC).", "PBEsol+U DFPT permittivity and Born charges with their ground state (44 atoms, 30 k-points, further k-points of its own for the field's response, spin-polarised): 3.3 min on 16 vCPUs (AMD EPYC).", "phono3py and FourPhonon, phonon Boltzmann transport with three-phonon scattering and randomly sampled four-phonon processes, after a fit of force constants to given forces (44 atoms, 105 three-phonon q-points): 22 min on 16 vCPUs (AMD EPYC).", "Together these used 34 vCPU-hours."]}}